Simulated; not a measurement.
{"formula": "Tl2Mg(SO4)2·6H2O", "space_group": "P2_1/c", "property": "elastic stiffness", "method": {"name": "r²SCAN, from the stresses under strains of about 1% with the atoms relaxed, at 0 K", "program": "dft", "known_error": "In our tests of r²SCAN on semiconductors and insulators without moments, the bulk modulus was typically 6% from the measured one (167 crystals), and the shear modulus 4%, mostly too high (57)."}, "notes": ["The constants are the independent ones, in Voigt's notation, with x along a and y in the plane of a and b.", "The first three moduli are a polycrystal's, as Hill's means of Reuss's and Voigt's bounds, and they give the sound speeds and the Debye temperature. The hydrostatic bulk modulus is a single crystal's, in the limit of zero pressure. The minimum conductivity is Cahill's estimate of what vibrations alone would carry in the same solid fully disordered, at high temperature, and isn't the crystal's.", "An elastically stable crystal can still have unstable vibrations.", "The values leave out spin–orbit coupling.", "The remaining notes are on the crystal's structure and ground state.", "The gap in r²SCAN is typically 20 to 30% too narrow, by our tests.", "With spin–orbit coupling a gap in r²SCAN is usually too narrow, so it needn't be nearer the real one than the gap without."], "caution": "The crystal's structure or ground state is in some doubt; see the notes after the results.", "values": {"bulk_modulus_GPa": 27.2, "shear_modulus_GPa": 9.1, "young_modulus_GPa": 24.7, "poisson_ratio": 0.35, "elastically_stable": true, "elastic_constants_GPa": {"C11": 37.7, "C12": 21.0, "C13": 22.9, "C22": 46.0, "C23": 15.5, "C33": 44.8, "C44": 8.7, "C55": 12.5, "C66": 5.3, "C15": -5.6, "C25": 0.7, "C35": -1.8, "C46": 0.3}, "density_g_per_cm3": 3.6, "hydrostatic_bulk_modulus_GPa": 27.0, "bulk_modulus_bounds_GPa": [27.0, 27.5], "shear_modulus_bounds_GPa": [8.4, 9.9], "universal_anisotropy_index": 0.94, "bulk_over_shear_modulus": 2.98, "young_moduli_along_x_y_z_GPa": [19.7, 32.9, 30.5], "linear_compressibilities_along_x_y_z_per_TPa": [14.5, 11.2, 11.3], "longitudinal_sound_speed_km_per_s": 3.31, "transverse_sound_speed_km_per_s": 1.59, "mean_sound_speed_km_per_s": 1.79, "debye_temperature_K": 240, "minimum_lattice_thermal_conductivity_W_per_m_K": 0.73}, "measured": ["Measured: density 3.573 g/cm³ (293 K)."], "structure": {"cell": {"a": 6.206, "b": 12.352, "c": 9.184, "beta": 105.94}, "sites": [["Tl", "4e", 0.3475, 0.1498, 0.6313], ["Mg", "2a", 0, 0, 0], ["H", "4e", 0.007, 0.6888, 0.6458], ["H", "4e", 0.0716, 0.5985, 0.7701], ["H", "4e", 0.0906, 0.1249, 0.2469], ["H", "4e", 0.3215, 0.0913, 0.2182], ["H", "4e", 0.3273, 0.6441, 0.5242], ["H", "4e", 0.3426, 0.5596, 0.4018], ["S", "4e", 0.2676, 0.6346, 0.0927], ["O", "4e", 0.021, 0.1129, 0.8336], ["O", "4e", 0.0544, 0.6738, 0.1189], ["O", "4e", 0.1637, 0.1076, 0.1682], ["O", "4e", 0.2219, 0.5695, 0.9525], ["O", "4e", 0.2968, 0.5681, 0.4949], ["O", "4e", 0.389, 0.5652, 0.222], ["O", "4e", 0.4126, 0.7283, 0.0831]], "relaxed_in": "r²SCAN", "starting_structure": "a calculated one from the Materials Project"}, "ground_state": {"method": "r²SCAN", "program": "dft", "energy_above_hull_meV_per_atom": 0, "magnetic_order": "none"}, "notes_on_the_results": {"notes": ["The remaining notes are on the crystal's structure and ground state.", "The ground state's band edges weren't searched for again with spin–orbit coupling, so its gap with that may be too wide."]}, "run_times": {"this_property": ["r²SCAN relaxation in a fixed cell for the elastic constants, 9 runs (62 atoms, 36 k-points): from 18 s (1 step) to 60 s (7 steps) on 16 vCPUs, summing to 6.5 min."]}}